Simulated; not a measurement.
{"formula": "BaAu2Ga5", "space_group": "C2/m", "property": "plasma frequency and Fermi velocity", "method": {"name": "r²SCAN", "program": "The DFT code and BoltzTraP2 26.3.1", "known_error": "In our tests on 28 metals, its plasma frequencies missed the measured ones by 13% in the median and were mostly too high, most of all in the magnets Fe and FeSn, at 1.7 and 2.6 times the measured."}, "notes": ["BoltzTraP2 interpolated the bands from 2576 irreducible k-points. The sums over the Fermi surface are at 300 K, without spin–orbit coupling. The plasma frequency is Drude's, unscreened. All electrons are taken to have one mean free path λ, which isn't calculated. Correlations that make electrons heavier are left out."], "structure": {"cell": {"a": 11.099, "b": 7.268, "c": 4.454, "beta": 111.77}, "sites": [["Ba", "2a", 0, 0, 0], ["Au", "4i", 0.2577, 0, 0.7306], ["Ga", "2b", 0, 0.5, 0], ["Ga", "8j", 0.1389, 0.3138, 0.6516]], "relaxed_in": "r²SCAN", "starting_structure": "a calculated one from the Alexandria database"}, "values": {"plasma_frequency_eV": 4.64, "rms_fermi_velocity_1e5_m_per_s": 7.78, "resistivity_times_mean_free_path_1e-16_ohm_m2": 18.5, "lowest_plasma_frequency_eV": 4.23, "highest_plasma_frequency_eV": 5.01, "resistivity_times_mean_free_path_along_best_axis_1e-16_ohm_m2": 16.4, "resistivity_times_mean_free_path_along_worst_axis_1e-16_ohm_m2": 21.7}, "ground_state": {"method": "r²SCAN", "program": "dft", "energy_above_hull_meV_per_atom": 51, "magnetic_order": "none"}, "notes_on_the_results": {"notes": ["The plasma frequency is 5.01 eV at 7° from a, 4.66 at 7° from the normal to the ab plane and 4.23 along b, with a root mean square of 4.64. On their own k-mesh, these sums have 0.28 states per eV and atom at the Fermi level.", "The resistivity times λ is 16.4 × 10⁻¹⁶ Ω m² along a, 18.2 normal to the ab plane and 21.7 along b, with a harmonic mean of 18.5."]}, "run_times": {"this_property": ["r²SCAN single point with band energies, 8 runs (8 atoms, 288 k-points): from 9 s (bands at 139 k-points) to 26 s (bands at 1,288 k-points) on 16 vCPUs (AMD EPYC), summing to 2.4 min.", "BoltzTraP2, band interpolation and Boltzmann transport, 4 runs (8 atoms, 4 bands): from 6 s (139 irreducible k-points) to 42 s (2,576 irreducible k-points) on 4 vCPUs (AMD EPYC), summing to 65 s.", "Together these used 42 vCPU-minutes."]}}